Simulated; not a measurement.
{"formula": "Na4P2O7", "space_group": "P2_12_12_1", "property": "relaxed structure and formation energy", "method": {"name": "r²SCAN", "program": "dft", "known_error": "On oxides and halides in our tests, it missed measured formation enthalpies by 0.07 eV per atom and volumes by 1% on average. Its competing phases and elements may have used any of our builds. Put on one zero, their energies agreed within 0.13 meV per atom in nine of ten, but about one magnetic run in fifty ended in another state."}, "notes": ["A learned potential took the relaxation's first steps, and DFT finished it. No distortion of lower symmetry was looked for, except any that an order of spins or orbitals brings, so the crystal may be unstable against one.", "The hull is built from a list of measured and predicted phases of these elements, in the same method. Most of those were relaxed by a learned potential and then loosely by DFT, which in a few left the potential's cell as it was.", "A label such as Na1 counts that element's sites, in the structure's order.", "The formation energy is relative to bcc Na, black P (measured enthalpies usually start from red P or else from white P, which lies higher) and O₂ molecules.", "The gap in r²SCAN is typically 20 to 30% too narrow, by our tests."], "caution": "Some of these results are doubtful; see the notes after them.", "structure": {"cell": {"a": 5.37, "b": 9.304, "c": 13.445}, "sites": [["Na", "4a", 0.2094, 0.1677, 0.0819], ["Na", "4a", 0.2333, 0.5092, 0.9857], ["Na", "4a", 0.2451, 0.8804, 0.9039], ["Na", "4a", 0.2475, 0.5278, 0.7325], ["P", "4a", 0.2253, 0.8148, 0.1382], ["P", "4a", 0.2403, 0.1929, 0.8567], ["O", "4a", 0.0156, 0.1549, 0.9205], ["O", "4a", 0.0323, 0.8954, 0.3849], ["O", "4a", 0.0561, 0.3209, 0.351], ["O", "4a", 0.1545, 0.1376, 0.7463], ["O", "4a", 0.1717, 0.0717, 0.5683], ["O", "4a", 0.1758, 0.3352, 0.6169], ["O", "4a", 0.2044, 0.6476, 0.3515]], "relaxed_in": "r²SCAN", "before_relaxation": {"source": "a measured one from the Crystallography Open Database", "space_group": "P2_12_12_1", "cell": {"a": 5.39, "b": 9.367, "c": 13.48}, "sites": [["Na", "4a", 0.2232, 0.1654, 0.0826], ["Na", "4a", 0.2348, 0.5081, 0.986], ["Na", "4a", 0.2461, 0.8779, 0.9045], ["Na", "4a", 0.2492, 0.5275, 0.7332], ["P", "4a", 0.2277, 0.8138, 0.1387], ["P", "4a", 0.2387, 0.193, 0.8561], ["O", "4a", 0.0162, 0.1556, 0.9193], ["O", "4a", 0.0369, 0.8953, 0.3839], ["O", "4a", 0.0517, 0.3205, 0.3509], ["O", "4a", 0.1529, 0.1398, 0.746], ["O", "4a", 0.1697, 0.0736, 0.5695], ["O", "4a", 0.1756, 0.3346, 0.6167], ["O", "4a", 0.2053, 0.649, 0.3519]]}}, "values": {"formation_energy_eV_per_atom": -2.422, "energy_above_hull_meV_per_atom": 0, "cohesive_energy_eV_per_atom": 4.8, "band_gap_eV": 5.2, "gap_is_direct": false, "least_direct_gap_eV": 5.27, "density_g_per_cm3": 2.63, "volume_Å3_per_atom": 12.92, "magnetic_order": "none", "dimensions_of_bonding": 3, "is_polar": false, "nearest_neighbours_Å": {"P–O": 1.52, "Na–O": 2.27}, "neighbours": {"Na1": "5 O at 2.32 to 2.52 Å [1 more O at 3.05 Å]", "Na2": "6 O at 2.33 to 2.66 Å", "Na3": "5 O (4 at 2.27 to 2.42 and 1 at 2.84 Å) [2 more O at 3.15 to 3.23 Å]", "Na4": "6 O (5 at 2.30 to 2.41 and 1 at 2.76 Å)", "P1 and P2": "4 O at 1.52 to 1.65 Å", "O1": "1 P at 1.52 Å and 5 Na at 2.33 to 2.84 Å", "O2": "1 P at 1.52 Å and 4 Na at 2.31 to 2.52 Å", "O3, O6 and O7": "1 P at 1.52 Å and 3 Na at 2.27 to 2.66 Å", "O4": "2 P at 1.64 and 1.65 Å (127° apart) and 1 Na at 2.41 Å", "O5": "1 P at 1.52 Å and 3 Na (1 at 2.30, 1 at 2.32 and 1 at 2.37 Å)"}, "shortest_distances_of_other_pairs_Å": {"Na–P": 2.95, "Na–Na": 3.17}, "lowest_mixture_of_other_formulas": [{"formula": "Na5P3O10", "space_group": "C2/c", "share_of_atoms": 0.692, "formation_energy_eV_per_atom": -2.42, "structure_is_from": "the Materials Project"}, {"formula": "Na3PO4", "space_group": "P-42_1c", "share_of_atoms": 0.308, "formation_energy_eV_per_atom": -2.371, "structure_is_from": "the Materials Project"}], "energy_above_that_mixture_meV_per_atom": -17}, "measured": ["Measured at 295 K: a = 5.390 Å, b = 9.367 Å and c = 13.480 Å (Leung and Calvo, Canadian Journal of Chemistry 50, 2519, 1972; COD 1522370). The relaxed volume is 1.3% smaller. In the measured cell, the relaxed fractional coordinates put every atom within 0.08 Å of its measured place.", "Measured: density 2.53 g/cm³ (298 K).", "Measured: density 2.534 g/cm³ (298 K).", "Measured: formation enthalpy -3166.5 kJ/mol (rhomb, 298 K).", "Measured: formation enthalpy -3182 kJ/mol (298.15 K).", "Measured: formation enthalpy -3188 kJ/mol (298 K).", "Measured: volume 13.09 Å³/atom (diffraction)."], "notes_on_the_results": {"notes": ["Through its 5 to 6 O, each Na shares a face with 0 to 1 Na, edges with 3 to 5 Na and 0 to 1 P, and corners with 2 to 7 Na (Na–O–Na 92 to 164°) and 3 to 6 P. Through its 4 O, P1 shares corners with 10 Na and 1 P (P–O–P 127°). Through its 4 O, P2 shares edges with 3 Na, and corners with 7 Na and 1 P (P–O–P 127°).", "Another structure of this formula, one built by analogy with a form of Na₄As₂O₇, in space group C2/c, lies 2 meV per atom above the crystal, which counts as a tie, and has nearly the same volume.", "The relaxed crystal is itself among the listed phases, one from the Materials Project, and the Materials Project or the COD lists a sample in its space group.", "No moments survive from a start with parallel spins.", "The band gap is indirect, from the zone-boundary point k = (0.5, 0.5, 0) to Γ. The least direct gap lies at Γ. Here k is in the reciprocal axes of the conventional cell."]}, "run_times": {"relaxation_and_ground_state": ["The learned potential PET-MAD, first guess at the structure, which DFT may not use (52 atoms): 15 s on 4 vCPUs (AMD EPYC).", "r²SCAN single point, 2 runs (52 atoms): 22 s (16 k-points, spin-polarised) and 28 s (60 k-points) on 16 vCPUs (AMD EPYC).", "r²SCAN relaxation (52 atoms, 16 k-points, 5 steps): 20 s on 16 vCPUs (AMD EPYC).", "r²SCAN single point with band energies, 2 runs (52 atoms, 16 k-points): 21 s (bands at 11 k-points) and 36 s (bands at 47 k-points) on 16 vCPUs (AMD EPYC).", "Together these used 35 vCPU-minutes."]}}